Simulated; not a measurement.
{"formula": "TiN", "space_group": "Fm-3m", "property": "relaxed structure and ground state", "method": {"name": "vdW-DF-cx", "program": "VASP 6.6.1", "in_general": "The crystal is relaxed with density functional theory in VASP, a plane-wave PAW code, using vdW-DF-cx, a nonlocal van der Waals functional, with spin. DFT starts from a learned potential's guess (PET-MAD or PET-OMat) where that lies near the starting structure, and from the starting structure too where the guess goes far. A few collinear magnetic orders are tried wherever a moment survives, and the relaxation keeps the starting symmetry unless such an order lowers it. All this is at 0 K, for perfectly ordered crystals, without zero-point energy, spin–orbit coupling or a Hubbard U. VASP gives the energies, forces and stresses, and our own optimiser moves the atoms and the cell, with the stress corrected for the finite cutoff."}, "values": {"volume_Å3_per_atom": 9.35, "density_g_per_cm3": 5.5, "formation_energy_eV_per_atom": -1.969, "band_gap_eV": 0.0, "magnetic_order": "none"}, "structure": {"cell": {"a": 4.213}, "sites": [["Ti", "4a", 0, 0, 0], ["N", "4b", 0.5, 0.5, 0.5]], "relaxed_in": "vdW-DF-cx", "starting_structure": "a measured one from the Crystallography Open Database", "before_relaxation": {"space_group": "Fm-3m", "cell": {"a": 4.238}, "sites": [["Ti", "4a", 0, 0, 0], ["N", "4b", 0.5, 0.5, 0.5]]}}, "measured": ["Measured at an unlisted temperature: a = 4.238 Å (Acta Chemica Scandinavica, 1954; COD 1100036). The relaxed volume is 1.8% smaller."], "notes_on_the_results": {"notes": ["Relaxed TiN: space group Fm-3m, 2 atoms in the primitive cell, 9.35 Å³ per atom, 5.50 g/cm³", "Neighbours: Ti has 6 N at 2.11 Å and 12 Ti at 2.98 Å [TiN₆ octahedron]. N has 6 Ti at 2.11 Å.", "Formation energy: −1.969 eV per atom, from ω-Ti (space group P6/mmm; vdW-DF-cx puts this form 14 meV per atom lower than hcp Ti) and N₂ molecules.", "Magnetism: no moments. No lower state came from starting with parallel spins.", "Band gap (vdW-DF-cx): none, so it is a metal. The density of states at the Fermi level, averaged over about 0.1 eV, is 0.41 per eV per atom."]}, "run_times": {"this_calculation": ["VASP, vdW-DF-cx single point, 3 runs (2 atoms, light settings): from 12 s (13×13×13 k-mesh) to 19 s (13×13×13 k-mesh, spin-polarised) on 16 vCPUs, summing to 50 s.", "The learned potential PET-OMat, finite-difference Hessian to precondition DFT's relaxation, 2 runs (2 atoms): 5 to 6 s each on 4 vCPUs (Intel Xeon).", "VASP, vdW-DF-cx relaxation, 2 runs (2 atoms, 3 steps): 44 s (18×18×18 k-mesh) and 48 s (13×13×13 k-mesh) on 16 vCPUs (Intel Xeon).", "VASP, vdW-DF-cx single point with band energies (2 atoms, 13×13×13 k-mesh, bands at 199 k-points): 25 s on 16 vCPUs (Intel Xeon).", "Together these used 45 vCPU-minutes."]}}